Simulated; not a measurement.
{"series": "Exchange of EtCp in Ir(EtCp)(cod) with a co-reactant, in the gas", "what_changes": "the co-reactant", "about": "These values are gathered from the members' own records, and the series may have further members that aren't given here. A pair of members is compared in the methods that have both. The methods disagree on it if two put it in opposite orders, each by more than any stated margin, and it's otherwise too close to tell if one is within that margin. Signs are counted likewise. A percentage is null where the mean size is within the margin. Agreement between methods doesn't show that they're right.", "quantities": [{"quantity": "the reaction's enthalpy at 298 K, in kJ/mol", "methods_and_checks": ["Single points, in Gaussian bases, on PBE0-D3(BJ) structures, with shared vibrational and spin–orbit terms. CCSD(T) is in a triple-zeta basis, with MP2's correction to quadruple zeta. A member may never have been made. The check that follows covers only the members that are marked as within it. On 30 measured exchange enthalpies (nearly all the mean, per ligand, of replacing all of a centre's halides, methyls or hydrides with HF or water), ωB97M-V is off by a mean of 5 kJ/mol (11%), and passes the marks that were set beforehand."], "members": [{"member": "H2, which leaves H on the centre and gives H–EtCp", "ωB97M-V": 247.5, "PBE0-D3(BJ)": 236.5, "r²SCAN-D4": 228.2, "ωB97M(2)": 272.8, "CCSD(T)": 247.5}, {"member": "HF, which leaves F on the centre and gives H–EtCp", "ωB97M-V": 192.0, "PBE0-D3(BJ)": 186.7, "r²SCAN-D4": 161.8, "ωB97M(2)": 216.8, "CCSD(T)": 196.8}, {"member": "NH3, which leaves NH2 on the centre and gives H–EtCp", "note": "By the learned potential, Ir(NH2)(cod) has a rearranged form, with 1 C–H bond broken, that is about 12 kJ/mol lower. The values are for the intact form.", "ωB97M-V": 238.5, "PBE0-D3(BJ)": 227.6, "r²SCAN-D4": 211.7, "ωB97M(2)": 257.5, "CCSD(T)": 233.4}, {"member": "H2O, which leaves OH on the centre and gives H–EtCp", "ωB97M-V": 219.1, "PBE0-D3(BJ)": 210.3, "r²SCAN-D4": 188.9, "ωB97M(2)": 239.3, "CCSD(T)": 217.6}], "agreement": {"margin": 4.0, "all methods": {"on_each_member's_sign": {"agree": 4, "disagree": 0}, "on_each_pair's_order": {"agree": 6, "disagree": 0}}, "PBE0-D3(BJ) against ωB97M-V": {"on_each_member's_sign": {"agree": 4, "disagree": 0}, "on_each_pair's_order": {"agree": 6, "disagree": 0}, "mean_difference": -9.0, "mean_absolute_difference_as_percent_of_the_mean_size": 4.0, "mean_absolute_difference_in_changes_between_members_as_percent_of_their_mean_size": 10.3}, "r²SCAN-D4 against ωB97M-V": {"on_each_member's_sign": {"agree": 4, "disagree": 0}, "on_each_pair's_order": {"agree": 6, "disagree": 0}, "mean_difference": -26.6, "mean_absolute_difference_as_percent_of_the_mean_size": 11.9, "mean_absolute_difference_in_changes_between_members_as_percent_of_their_mean_size": 19.4}, "ωB97M(2) against ωB97M-V": {"on_each_member's_sign": {"agree": 4, "disagree": 0}, "on_each_pair's_order": {"agree": 6, "disagree": 0}, "mean_difference": 22.3, "mean_absolute_difference_as_percent_of_the_mean_size": 10.0, "mean_absolute_difference_in_changes_between_members_as_percent_of_their_mean_size": 12.6}, "CCSD(T) against ωB97M-V": {"on_each_member's_sign": {"agree": 4, "disagree": 0}, "on_each_pair's_order": {"agree": 6, "disagree": 0}, "mean_difference": -0.45, "mean_absolute_difference_as_percent_of_the_mean_size": 1.3, "mean_absolute_difference_in_changes_between_members_as_percent_of_their_mean_size": 16.8}}}, {"quantity": "the saddle point's enthalpy over the separate reactants at 298 K, in kJ/mol", "methods_and_checks": ["Single points, in Gaussian bases, on PBE0-D3(BJ) structures, with shared vibrational and spin–orbit terms. CCSD(T) is in a triple-zeta basis, with MP2's correction to quadruple zeta. A member may never have been made. The check that follows covers only the members that are marked as within it. A check on 9 measured activation energies (of β-hydride elimination from alkyls of B, Al and Ga, and of the decay of SiH4, Si2H6 and GeH4) missed its marks, as only 5 gave a saddle in PBE0. With ωB97M-V added for such saddles, 9 of the same cases give one, and ωB97M-V is off by a mean of 10 kJ/mol (6.3%), and most on Si2H6, whose saddle lies under its products. Its changes between like molecules are 83% off, and too few are clear for a verdict. Any complex of the two reactants isn't calculated here. Where a Lewis acid meets a base such as NH3 or H2O, the barrier from their complex can be higher by 100 kJ/mol or more."], "members": [{"member": "HF, which leaves F on the centre and gives H–EtCp", "note": "In enthalpy the saddle lies below the separate products, so parting those takes more than this barrier.", "ωB97M-V": 107.4, "PBE0-D3(BJ)": 95.8, "r²SCAN-D4": 64.1, "ωB97M(2)": 116.9, "CCSD(T)": 114.0}, {"member": "NH3, which leaves NH2 on the centre and gives H–EtCp", "note": "PBE0-D3(BJ) gave no saddle here that could be followed down to both sides, so for this barrier the structures and vibrations of the saddle and the reactants are ωB97M-V's. In enthalpy the saddle lies below the separate products, so parting those takes more than this barrier. By the learned potential, Ir(NH2)(cod) has a rearranged form, with 1 C–H bond broken, that is about 12 kJ/mol lower. The values are for the intact form.", "ωB97M-V": 151.4, "PBE0-D3(BJ)": 129.7, "r²SCAN-D4": 107.0, "ωB97M(2)": 150.5, "CCSD(T)": 142.6}, {"member": "H2O, which leaves OH on the centre and gives H–EtCp", "note": "In enthalpy the saddle lies below the separate products, so parting those takes more than this barrier.", "ωB97M-V": 131.4, "PBE0-D3(BJ)": 115.3, "r²SCAN-D4": 86.6, "ωB97M(2)": 133.8, "CCSD(T)": 128.6}], "agreement": {"margin": 4.0, "all methods": {"on_each_member's_sign": {"agree": 3, "disagree": 0}, "on_each_pair's_order": {"agree": 3, "disagree": 0}}, "PBE0-D3(BJ) against ωB97M-V": {"on_each_member's_sign": {"agree": 3, "disagree": 0}, "on_each_pair's_order": {"agree": 3, "disagree": 0}, "mean_difference": -16.5, "mean_absolute_difference_as_percent_of_the_mean_size": 12.7, "mean_absolute_difference_in_changes_between_members_as_percent_of_their_mean_size": 23.0}, "r²SCAN-D4 against ωB97M-V": {"on_each_member's_sign": {"agree": 3, "disagree": 0}, "on_each_pair's_order": {"agree": 3, "disagree": 0}, "mean_difference": -44.2, "mean_absolute_difference_as_percent_of_the_mean_size": 34.0, "mean_absolute_difference_in_changes_between_members_as_percent_of_their_mean_size": 3.4}, "ωB97M(2) against ωB97M-V": {"on_each_member's_sign": {"agree": 3, "disagree": 0}, "on_each_pair's_order": {"agree": 3, "disagree": 0}, "mean_difference": 3.67, "mean_absolute_difference_as_percent_of_the_mean_size": 3.3, "mean_absolute_difference_in_changes_between_members_as_percent_of_their_mean_size": 23.6}, "CCSD(T) against ωB97M-V": {"on_each_member's_sign": {"agree": 3, "disagree": 0}, "on_each_pair's_order": {"agree": 3, "disagree": 0}, "mean_difference": -1.67, "mean_absolute_difference_as_percent_of_the_mean_size": 4.7, "mean_absolute_difference_in_changes_between_members_as_percent_of_their_mean_size": 35.0}}}]}